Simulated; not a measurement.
{"formula": "Rb2AgCuBr4Cl2", "space_group": "I4/mmm", "property": "Bader charges", "method": {"name": "r²SCAN+U+rVV10 (U = 3 eV on Cu), with Bader's analysis of the density", "program": "our DFT code", "known_error": "In our tests on over 100 crystals, our DFT code's and VASP's mean charges of an element differed by 0.01 e in the median, and by about 0.3 e at most, in perchlorates, where our DFT code's match a calculation with all the electrons."}, "notes": ["A Bader charge is not an oxidation state: in a salt it's usually smaller, and in an alloy it also counts how the atoms share the space.", "Our own script averages the atoms' charges, and gives any maximum of the density on a bond between two like atoms of a non-metal or metalloid to those atoms.", "Electrons between the atoms, as in an electride, count as an atom's unless the density has a maximum there."], "caution": "The crystal's structure or ground state is in some doubt; see the notes after the results.", "structure": {"cell": {"a": 7.33, "c": 10.207}, "sites": [["Rb", "4d", 0, 0.5, 0.25], ["Ag", "2a", 0, 0, 0], ["Cu", "2b", 0, 0, 0.5], ["Br", "8h", 0.2655, 0.2655, 0], ["Cl", "4e", 0, 0, 0.2369]], "relaxed_in": "r²SCAN+U+rVV10 (U = 3 eV on Cu)", "starting_structure": "a calculated one from the Open Quantum Materials Database"}, "values": {"mean_charges_e": {"Rb": 0.87, "Ag": 0.71, "Cu": 0.76, "Br": -0.5, "Cl": -0.6}, "mean_basin_volumes_Å3": {"Rb": 28.0, "Ag": 16.5, "Cu": 11.4, "Br": 32.9, "Cl": 29.3}}, "ground_state": {"method": "r²SCAN+U+rVV10", "program": "our DFT code", "energy_above_hull_meV_per_atom": 22, "magnetic_order": "none"}, "notes_on_the_results": {"notes": ["The remaining notes are on the crystal's structure and ground state.", "The crystal comes out as a metal with its U, which suits insulators: a U favours moments, and an order of charges or orbitals that would open a gap can be missed."]}, "run_times": {"this_property": ["Our DFT code, r²SCAN+U+rVV10 single point with Bader charges (10 atoms, 7×7×7 k-mesh): 40 s on 4 vCPUs (Intel Xeon)."]}}